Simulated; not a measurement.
{"title": "Diffusion of Cu through CoSi₂, by Si vacancies", "series": ["Cu in silicides, on a non-metal's site", "Guests in CoSi₂, on the Si site"], "method": "Plane-wave PAW DFT in our DFT code, in a neutral periodic cell of the ideal crystal, of fixed size, at 0 K, with no zero-point energy or spin–orbit coupling. The learned potential PET-OMat-S 1.0 proposed starting structures, and gives none of the values. r²SCAN relaxed them with quicker settings: a 2×2×2 k-mesh, a smearing of 0.2 eV, coarser grids, larger cores for a host's late metals, and plane waves that fade out around 390 eV. r²SCAN's energies are single points at those structures, on a 5×5×5 mesh (interpolated from a coarser one) with that cutoff at 510 eV and a search for lower electronic and magnetic states, and are extrapolated from a smearing of 0.1 eV to none. PBEsol, RPBE and optB86b-vdW gave single points on the coarse mesh, with spin only where r²SCAN has moments and with those structures stretched to each one's own lattice, and take r²SCAN's correction for the mesh.", "search": "The potential found 23 forms and tried 115 paths between them. r²SCAN then made 24 relaxations, screened the saddles that could matter by single points, and made 22 climbing-image elastic bands, from bent starts. No saddle's vibrations were calculated. The search allows one vacancy, within 4.8 Å of the guest, and at most one host atom on a wrong site, so it leaves out clusters of vacancies. This is diffusion through the perfect lattice, while in a real film grain boundaries are often much faster.", "definitions": "The migration barrier is the highest saddle of the lowest path found on which the guest can travel without end, over the defect's lowest form. The pair has to travel as a whole, so the vacancy must also get round the guest, or leave it and come back. A binding energy is positive where the two attract. The activation energies are the highest saddle over the lone guest on its site, with and without the cost of making the vacancy, and hold at low temperature while few guests are paired. But where a vacancy costs less than the binding energy, most guests on these sites are paired in equilibrium, so the one with equilibrium vacancies counts from the pair, and equals the migration barrier. Clusters aren't allowed for. A guest that prefers another sort of site has to pay that difference too. A removed host atom goes to a reservoir at either of two limits. Each is where the host meets that pure element (hexagonal close-packed Co; diamond-cubic Si) or, if that comes first, where the other element's vacancies cost nothing. Each method has its own limits, which are named as in r²SCAN. These are outer bounds, which ignore antisites, the host's other compounds and any that the guest would form. A relaxation volume is by how much the defect would swell a free crystal, and directions are on the conventional cell's three axes.", "known_errors": "Against measurements, the main method's activation energies with equilibrium vacancies, taken at a pure element's chemical potential or midway between the two and not at these records' narrower limits, were 51% off on average (2.25 eV, and at worst 101% too high, for Mo in MoSi₂) for 10 cases in TiC, ZrC, NbC, NiAl, MoSi₂, TiSi₂, CoSi₂ and TiN, and 9 were too high. That misses our mark for the values. The other functionals erred alike. The cell's size and the search's limits explain a part. The rest, which wasn't tested, is probably that real samples are off stoichiometry, and diffuse by clusters of defects or along boundaries. So diffusion in a real film may be many decades faster. The barrier wasn't checked apart from the other terms. In tests, a final mesh 1.6 times as dense moved 9 barriers by 0.01 eV on average (0.4% of their size, and 0.03 eV at most), and 21 vacancies' formation energies by 0.03 eV on average (1.4% of their size, and 0.13 eV at most). Cells of twice the size moved 14 barriers by 0.09 eV on average (3.0% of their size, and 0.39 eV at most), and 12 vacancies' formation energies by 0.07 eV on average (2.3% of their size, and 0.29 eV at most). VASP in our DFT code's place moved 7 barriers by 0.01 eV on average (0.3% of their size, and 0.02 eV at most), and 4 vacancies' formation energies by 0.01 eV on average (0.3% of their size, and 0.02 eV at most). The search can miss a lower path or form. Of 53 routes that a test searched again, twice as hard and with other potentials, 4 ended with a saddle or a resting form over 0.1 eV lower, and 2 with one that much higher, by up to 23% of the barrier. Binding energies are less sure in proportion. The denser mesh moved 7 of them by 0.03 eV on average (9% of their size, and 0.06 eV at most), and the larger cells moved 10 by 0.04 eV (10%, and 0.14 eV at most).", "doubts": ["Some of these results are doubtful; see the notes after them."], "host": {"name": "CoSi₂", "structure": "fluorite", "space_group": "Fm-3m (225)", "r²SCAN lattice constants, Å": [5.316, 5.316, 5.316], "r²SCAN bulk modulus, GPa": 197, "supercell": "192 sites, at least 15.04 Å from their images", "formation energy, eV per atom": {"r²SCAN": -0.41, "PBEsol": -0.58, "RPBE": -0.41, "optB86b-vdW": -0.45}, "r²SCAN mean Bader charges, e": {"Co": -1.16, "Si": 0.58}, "r²SCAN chemical potentials, in eV from the pure elements'": {"Co-rich": {"Co": 0.0, "Si": -0.62}, "Si-rich": {"Co": -1.23, "Si": 0.0}}}, "values": {"migration barrier, eV": {"r²SCAN": 1.38, "PBEsol": 1.37, "RPBE": 1.23, "optB86b-vdW": 1.31}, "vacancy's formation energy, eV": {"against pure Si": {"r²SCAN": 2.34, "PBEsol": 2.58, "RPBE": 2.0, "optB86b-vdW": 2.21}, "Co-rich": {"r²SCAN": 1.73, "PBEsol": 1.71, "RPBE": 1.38, "optB86b-vdW": 1.54}, "Si-rich": {"r²SCAN": 2.34, "PBEsol": 2.58, "RPBE": 2.0, "optB86b-vdW": 2.21}}, "activation energy with equilibrium vacancies, eV": {"Co-rich": {"r²SCAN": 3.04, "PBEsol": 3.0, "RPBE": 2.54, "optB86b-vdW": 2.78}, "Si-rich": {"r²SCAN": 3.66, "PBEsol": 3.87, "RPBE": 3.16, "optB86b-vdW": 3.45}}, "binding energy of the lowest pair, eV": {"r²SCAN": 0.06, "PBEsol": 0.08, "RPBE": 0.07, "optB86b-vdW": 0.07}, "activation energy at a fixed concentration of vacancies, eV": {"r²SCAN": 1.31, "PBEsol": 1.29, "RPBE": 1.16, "optB86b-vdW": 1.24}, "r²SCAN binding energy of a pair 4.6 Å apart, eV": 0.02, "the path's highest hop that moves the guest": {"in which": "an atom of Co moves 2.52 Å and the guest moves 2.0 Å", "its top over the lowest pair, eV": {"r²SCAN": 1.38, "PBEsol": 1.37, "RPBE": 1.23, "optB86b-vdW": 1.31}}, "directions": "That barrier is for travel in all three dimensions.", "agreement": "r²SCAN, PBEsol, RPBE and optB86b-vdW put the migration barrier from 1.23 to 1.38 eV, a spread of 11% of r²SCAN's value."}, "rates": {"about": "Each is log₁₀ of a rate in s⁻¹, as ν exp(−E/kT) with that functional's energy. ν is 3.2 THz, the frequency in a sine-shaped well of the limiting hop's r²SCAN height, length and mass. That leaves out the entropy and the number of equivalent hops, which can add two or more decades, and an error of 0.1 eV is 0.75 decades at 400 °C.", "one pair's passages over the highest saddle": {"100 °C": {"r²SCAN": -6.1, "PBEsol": -5.9, "RPBE": -4.1, "optB86b-vdW": -5.2}, "400 °C": {"r²SCAN": 2.2, "PBEsol": 2.3, "RPBE": 3.3, "optB86b-vdW": 2.7}, "800 °C": {"r²SCAN": 6.0, "PBEsol": 6.1, "RPBE": 6.7, "optB86b-vdW": 6.4}}}, "the lowest form, in r²SCAN": {"form": "The guest is on a site of Si, 0.05 Å from its centre. Empty site: Si (3.7 Å from the guest).", "guest's nearest atoms' distances, Å": {"Co": [2.33, 2.33, 2.34, 2.36], "Si": [2.57, 2.66, 2.66, 2.71, 2.71, 2.71]}, "guest's Bader charge, e": 0.08, "guest's Bader volume, Å³": 12.0, "guest's moment, μB": 0.0, "relaxation volume, Å³": -4.1, "atoms around the guest (x y z from it, Å)": "Co -1.37 1.36 1.30; Co 1.30 1.37 -1.37; Co -1.37 -1.32 -1.37; Co 1.42 -1.22 1.43; Si 0.03 -2.57 0.03; Si 2.66 0.01 -0.08; Si -0.08 0.01 2.66; Si -0.04 0.01 -2.71; Si -0.03 2.71 -0.03; Si -2.71 0.01 -0.03"}, "the highest saddle, in r²SCAN": {"on a hop in which": "an atom of Co moves 2.52 Å and the guest moves 2.0 Å", "guest's nearest atoms' distances, Å": {"Si": [2.4, 2.4, 3.07, 3.08], "Co": [2.44, 2.49, 2.51, 2.51]}, "guest's Bader charge, e": -0.04, "guest's Bader volume, Å³": 14.0, "guest's moment, μB": 0.0, "relaxation volume, Å³": -2.5, "atoms around the guest (x y z from it, Å)": "Si -0.41 0.41 2.33; Si -0.42 -2.33 -0.41; Co 0.96 1.59 -1.58; Co 2.16 -0.86 0.87; Co -1.68 -0.89 -1.63; Co -1.68 1.64 0.90; Si -0.39 0.36 -3.03; Si -0.39 3.04 -0.35; Si -3.11 0.36 -0.36; Si -0.42 -2.32 2.32; Si 2.21 -2.46 -0.58; Si 2.21 0.59 2.47"}, "path": {"about": "Energies here are r²SCAN's with the quicker settings, over form A, which is the lowest with the final ones. These hops can be repeated without end, and each round advances the guest by 2.66 Å along [0 0 1] on average.", "forms": {"A": {"energy, eV": 0.0, "form": "The guest is on a site of Si, 0.05 Å from its centre. Empty site: Si (3.7 Å from the guest)."}, "B": {"energy, eV": 0.11, "form": "The guest is on a site of Si, 0.35 Å from its centre. Empty or shared sites: Co (2.0 Å from the guest), Si (3.5 Å from the guest). An atom of Co (2.5 Å from the guest) lies off the sites, 2.21 Å from an atom of Si."}, "C": {"energy, eV": 0.2, "form": "The guest is on a site of Si, 0.44 Å from its centre. Empty or shared sites: Co (1.9 Å from the guest), Si (3.4 Å from the guest). An atom of Co (4.0 Å from the guest) lies off the sites, 2.32 Å from an atom of Si."}, "D": {"energy, eV": 0.5, "form": "The guest lies off the sites, 1.07 Å from the nearest. Empty or shared sites: Co (1.1 Å from the guest), Si (1.6 Å from the guest), Si (1.6 Å from the guest). An atom of Co (3.4 Å from the guest) lies off the sites, 2.32 Å from an atom of Si."}, "E": {"energy, eV": 0.14, "form": "The guest is on a site of Co, 0.36 Å from its centre. Empty or shared sites: Si (2.0 Å from the guest), Si (2.0 Å from the guest). An atom of Co (2.7 Å from the guest) lies off the sites, 2.33 Å from an atom of Si."}, "F": {"energy, eV": 0.06, "form": "The guest is on a site of Si, 0.01 Å from its centre. Empty site: Si (2.7 Å from the guest)."}}, "hops": [{"from": "A", "to": "B", "in which": "an atom of Co moves 0.75 Å", "top, eV": 0.14}, {"from": "B", "to": "C", "in which": "an atom of Co moves 2.23 Å", "top, eV": 1.37}, {"from": "C", "to": "D", "in which": "an atom of Si moves 2.67 Å and the guest moves 1.15 Å", "top, eV": 1.27}, {"from": "D", "to": "C", "in which": "an atom of Si moves 2.67 Å and the guest moves 1.15 Å", "top, eV": 1.27}, {"from": "C", "to": "E", "in which": "an atom of Si moves 2.71 Å and the guest moves 1.57 Å", "top, eV": 0.74}, {"from": "E", "to": "F", "in which": "an atom of Co moves 2.52 Å and the guest moves 2.0 Å", "top, eV": 1.38}, {"from": "F", "to": "E", "in which": "an atom of Co moves 2.52 Å and the guest moves 2.0 Å", "top, eV": 1.38}, {"from": "E", "to": "C", "in which": "an atom of Si moves 2.71 Å and the guest moves 1.57 Å", "top, eV": 0.74}, {"from": "C", "to": "B", "in which": "an atom of Co moves 2.23 Å", "top, eV": 1.37}, {"from": "B", "to": "A", "in which": "an atom of Co moves 0.75 Å", "top, eV": 0.14}]}, "notes_on_the_results": {"doubts": ["The final run for the highest saddle fell 0.06 eV into another electronic or magnetic state, and the atoms weren't relaxed again.", "The final run for another saddle fell 0.08 eV into another electronic or magnetic state, and the atoms weren't relaxed again."]}, "run_times": ["r²SCAN relaxation of the perfect supercell, in our DFT code (192 atoms): 121 s on 16 vCPUs (AMD EPYC).", "r²SCAN single points at the full cutoff, on the fine mesh with a search for lower electronic states, and on the coarse mesh, in our DFT code, 8 runs (191 to 192 atoms): 898 to 1,719 s each on 32 vCPUs (AMD EPYC).", "single points in PBEsol, RPBE, optB86b-vdW, in our DFT code, 3 runs (191 to 192 atoms): 211 to 239 s each on 8 vCPUs (AMD EPYC).", "relaxations of a reference crystal or molecule in each functional, in our DFT code, 8 runs (1 to 8 atoms): 6 to 29 s each on 8 vCPUs (AMD EPYC).", "a search for forms and paths with the learned potential PET-OMat-S 1.0, which only proposes structures (191 atoms): 2,521 s on 8 vCPUs (AMD EPYC).", "a stretch of the search for the lowest path, which is many r²SCAN relaxations and elastic bands, in our DFT code, 5 runs (191 atoms): 1,196 to 2,970 s each on 16 vCPUs (AMD EPYC).", "single points in PBEsol, RPBE, optB86b-vdW, in our DFT code (191 atoms): 5,926 s on 16 vCPUs (AMD EPYC).", "a search for single sites' forms with the learned potential PET-OMat-S 1.0, which only proposes structures, 2 runs (191 to 192 atoms): 116 to 312 s each on 4 vCPUs (AMD EPYC, Intel Xeon).", "r²SCAN relaxations of one site, in our DFT code, 2 runs (191 to 192 atoms): 182 to 213 s each on 8 vCPUs (AMD EPYC)."]}